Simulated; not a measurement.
{"material": "amorphous AlN", "defect": "interstitial C", "method": "These results are calculated by density functional theory, in the hybrid HSE06 unless a key names another functional. The film is modelled by 6 periodic cells, with no surface, which were chosen from 12 for a low energy and a wide gap. First the learned potential PET-MAD-S 1.6 quenched them from the melt at about 100 K/ps, with springs to keep hot anions from pairing. r²SCAN then aged each by keeping whichever of over 100 local disturbances lowered it, and r²SCAN+rVV10 relaxed it to zero stress. Plain r²SCAN then relaxed its atoms once more. Each site is a random hollow of a cell. The film only relaxes about the defect, and isn't melted or annealed with it, so an impurity that was there during growth may be bonded otherwise. The search can move the defect by a bond or more, and to another place at each charge. Our plane-wave PAW DFT code relaxed each charge at fixed volume and spin, first in r²SCAN (500 eV) from distorted starts and from the neighbouring charges' structures, and then in HSE06 (450 eV) from the best of those, at the k-point (¼, ¼, ¼), with Γ too for the band edges. Spin–orbit coupling and zero-point motion are left out. Charged cells have Kumagai and Oba's correction, and vertical levels that of Gake et al., both in our own code, with the film's dielectric constants from perturbation theory in r²SCAN, at Γ in one to three of its cells.", "known_error": "In our tests, mostly on vacancies, H and main-group guests in oxides and nitrides, a site's thermodynamic level in HSE06 moved by 0.05 eV in VASP at the same structures (root mean square), by 0.2 in a cell four times as large, and by 0.2 with 60% more starts, which moved a mean of six sites by 0.1. Most hardly moved, and a few by 1 eV or more. Those starts moved HSE06's vertical levels by 0.4 eV, and formation energies in both HSE06 and r²SCAN by 0.2, apart from two sites in Si₃N₄. Where we compared them, HSE06's gaps of such cells lay from about 1.5 eV under measured ones (SiO₂ and AlN) to about 1 over (Nb₂O₅), so whether a level near an edge is in a real film's gap isn't settled.", "check_against_measurements": "We found no measured level of an identified defect in an amorphous nitride. In HSE06, eleven vertical levels in amorphous oxides were 0.9 eV from measured absorption, photoemission and detrapping energies (root mean square), which misses our bar of 0.6, though an absorption also has the attraction that these leave out. The error in a change was 1.2 eV, against 2.1 for predicting none. HSE06's thermodynamic levels in two silicate glasses failed against redox potentials in melts: under 80% of pairs were in order, and changes were worse than predicting none. A melt compensates each charge and these cells don't, and the errors follow the defect's charge, by about 1 eV for each unit.", "warnings": [], "definitions": "A level is the Fermi level at which two relaxed charges are equal in energy, whatever barrier lies between them. A vertical level keeps the atoms of its first charge, and has no attraction between electron and hole. Each method's edges are its own highest filled and lowest empty levels of the same cell with nothing added. They can be tail states, and they and the film's own traps can lie on the miscoordinated atoms that a fast quench leaves. U is the level at which a charge gains an electron less that at which it loses one. It is given only at sites where every carrier is on or beside the defect, and the spin on the C changes in both steps with no bond between anions made or broken, so its mean needn't be the difference of the mean levels. A carrier counts as spread if under about half of it lies in a sphere of 15 atoms' volume. So small a cell can't hold a shallow, hydrogen-like state. A state with no unpaired electron is spin-restricted. Each method has its own state of each charge, which is the lowest that it found, except that one with a spread carrier has to be 0.7 eV lower to count, and one with a carrier trapped elsewhere 0.5 eV. Charges that weren't tried can be lower, as the film itself can trap further carriers. A bond is any contact within 0.45 Å of the covalent radii's sum that no third atom bridges at over 80°. Formation energies have the Fermi level at the method's own valence edge, and exchange atoms with graphite. They leave out what the glass itself gained, where undoing the defect shows a gain. If the C held all the change, its formal valence would be the charge.", "charges_tried": ["+3", "+2", "+1", "0", "−1", "−2", "−3"], "charges_left_out_as_too_large_for_the_cell": ["+4", "−4"], "sites": 6, "levels": [{"charges": "+3/+2", "above_valence_edge_in_hse06_ev": {"mean": -0.09, "standard_deviation": 0.43, "sites": 6}, "below_conduction_edge_in_hse06_ev": {"mean": 3.61, "standard_deviation": 0.38, "sites": 6}, "above_valence_edge_by_site_in_hse06_ev": [0.55, -0.05, -0.5, -0.55, -0.22, 0.21], "above_valence_edge_where_all_carriers_are_on_or_beside_the_defect_in_hse06_ev": {"mean": -0.14, "standard_deviation": 0.51, "sites": 4}, "above_valence_edge_in_r2scan_ev": {"mean": -0.5, "standard_deviation": 0.36, "sites": 6}, "notes_on_hse06": ["At 4 of the 6 sites it lies below the valence edge, so charge +3 is at best metastable.", "At 2 of the 6 sites a carrier lies mainly on the film's atoms beyond the defect's first neighbours at charge +3, in a trap that the film has anyway or that the defect made."]}, {"charges": "+2/+1", "above_valence_edge_in_hse06_ev": {"mean": 1.92, "standard_deviation": 0.39, "sites": 6}, "below_conduction_edge_in_hse06_ev": {"mean": 1.6, "standard_deviation": 0.31, "sites": 6}, "above_valence_edge_by_site_in_hse06_ev": [2.47, 1.56, 1.47, 1.96, 1.81, 2.24], "above_valence_edge_in_r2scan_ev": {"mean": 1.25, "standard_deviation": 0.38, "sites": 6}}, {"charges": "+1/0", "above_valence_edge_in_hse06_ev": {"mean": 1.83, "standard_deviation": 0.4, "sites": 6}, "below_conduction_edge_in_hse06_ev": {"mean": 1.69, "standard_deviation": 0.45, "sites": 6}, "above_valence_edge_by_site_in_hse06_ev": [1.82, 2.07, 2.43, 1.26, 1.63, 1.76], "above_valence_edge_in_r2scan_ev": {"mean": 1.24, "standard_deviation": 0.39, "sites": 6}}, {"charges": "0/−1", "above_valence_edge_in_hse06_ev": {"mean": 2.4, "standard_deviation": 0.19, "sites": 6}, "below_conduction_edge_in_hse06_ev": {"mean": 1.12, "standard_deviation": 0.29, "sites": 6}, "above_valence_edge_by_site_in_hse06_ev": [2.3, 2.39, 2.73, 2.18, 2.47, 2.31], "above_valence_edge_in_r2scan_ev": {"mean": 1.68, "standard_deviation": 0.14, "sites": 6}}, {"charges": "−1/−2", "above_valence_edge_in_hse06_ev": {"mean": 2.57, "standard_deviation": 0.34, "sites": 6}, "below_conduction_edge_in_hse06_ev": {"mean": 0.95, "standard_deviation": 0.35, "sites": 6}, "above_valence_edge_by_site_in_hse06_ev": [2.86, 2.07, 2.97, 2.35, 2.47, 2.69], "above_valence_edge_in_r2scan_ev": {"mean": 2.03, "standard_deviation": 0.33, "sites": 6}, "notes_on_hse06": ["At 1 of the 6 sites neither charge is the lowest anywhere in the gap."]}, {"charges": "−2/−3", "above_valence_edge_in_hse06_ev": {"mean": 3.59, "standard_deviation": 0.77, "sites": 6}, "below_conduction_edge_in_hse06_ev": {"mean": -0.08, "standard_deviation": 0.71, "sites": 6}, "above_valence_edge_by_site_in_hse06_ev": [4.4, 2.18, 3.68, 4.1, 3.69, 3.52], "above_valence_edge_where_all_carriers_are_on_or_beside_the_defect_in_hse06_ev": {"mean": 3.44, "standard_deviation": 0.93, "sites": 4}, "above_valence_edge_in_r2scan_ev": {"mean": 2.87, "standard_deviation": 0.78, "sites": 6}, "notes_on_hse06": ["At 5 of the 6 sites it lies above the conduction edge, so charge −3 is at best metastable.", "At 2 of the 6 sites a carrier lies mainly on the film's atoms beyond the defect's first neighbours at charge −3, in a trap that the film has anyway or that the defect made."]}, {"charges": "+2/0", "above_valence_edge_in_hse06_ev": {"mean": 1.87, "standard_deviation": 0.2, "sites": 6}, "below_conduction_edge_in_hse06_ev": {"mean": 1.64, "standard_deviation": 0.19, "sites": 6}, "above_valence_edge_by_site_in_hse06_ev": [2.14, 1.81, 1.95, 1.61, 1.72, 2.0], "above_valence_edge_in_r2scan_ev": {"mean": 1.24, "standard_deviation": 0.21, "sites": 6}}, {"charges": "0/−2", "above_valence_edge_in_hse06_ev": {"mean": 2.48, "standard_deviation": 0.23, "sites": 6}, "below_conduction_edge_in_hse06_ev": {"mean": 1.03, "standard_deviation": 0.28, "sites": 6}, "above_valence_edge_by_site_in_hse06_ev": [2.58, 2.23, 2.85, 2.26, 2.47, 2.5], "above_valence_edge_in_r2scan_ev": {"mean": 1.85, "standard_deviation": 0.2, "sites": 6}}, {"charges": "0/−3", "above_valence_edge_in_hse06_ev": {"mean": 2.85, "standard_deviation": 0.35, "sites": 6}, "below_conduction_edge_in_hse06_ev": {"mean": 0.66, "standard_deviation": 0.33, "sites": 6}, "above_valence_edge_by_site_in_hse06_ev": [3.19, 2.21, 3.13, 2.88, 2.88, 2.84], "above_valence_edge_where_all_carriers_are_on_or_beside_the_defect_in_hse06_ev": {"mean": 2.84, "standard_deviation": 0.45, "sites": 4}, "above_valence_edge_in_r2scan_ev": {"mean": 2.19, "standard_deviation": 0.34, "sites": 6}, "notes_on_hse06": ["At 2 of the 6 sites a carrier lies mainly on the film's atoms beyond the defect's first neighbours at charge −3, in a trap that the film has anyway or that the defect made."]}], "vertical_levels": [{"from_charge": "+3", "to_charge": "+2", "above_valence_edge_in_hse06_ev": {"mean": 1.42, "standard_deviation": 0.66, "sites": 4}, "below_conduction_edge_in_hse06_ev": {"mean": 2.14, "standard_deviation": 0.57, "sites": 4}, "above_valence_edge_by_site_in_hse06_ev": [2.38, 1.2, 1.22, 0.9, null, null], "notes_on_hse06": ["At 2 of the 6 sites there is no value, as a carrier lay away from the defect, the orbital nearest the gap wasn't the defect's, the changed state wasn't found on it, or a calculation failed. The mean leaves such sites out."]}, {"from_charge": "+2", "to_charge": "+1", "above_valence_edge_in_hse06_ev": {"mean": 3.06, "standard_deviation": 0.43, "sites": 6}, "below_conduction_edge_in_hse06_ev": {"mean": 0.46, "standard_deviation": 0.36, "sites": 6}, "above_valence_edge_by_site_in_hse06_ev": [3.51, 2.61, 2.46, 3.37, 3.1, 3.29]}, {"from_charge": "+1", "to_charge": "+2", "above_valence_edge_in_hse06_ev": {"mean": 0.38, "standard_deviation": 0.41, "sites": 6}, "below_conduction_edge_in_hse06_ev": {"mean": 3.14, "standard_deviation": 0.49, "sites": 6}, "above_valence_edge_by_site_in_hse06_ev": [0.22, 0.52, 0.46, -0.32, 0.5, 0.9], "notes_on_hse06": ["At 1 of the 6 sites it lies within the valence band."]}, {"from_charge": "+1", "to_charge": "0", "above_valence_edge_in_hse06_ev": {"mean": 3.23, "standard_deviation": 0.29, "sites": 5}, "below_conduction_edge_in_hse06_ev": {"mean": 0.3, "standard_deviation": 0.4, "sites": 5}, "above_valence_edge_by_site_in_hse06_ev": [3.02, 3.48, 3.44, 2.83, 3.38, null], "notes_on_hse06": ["At 1 of the 6 sites it lies within the conduction band.", "At 1 of the 6 sites there is no value, as a carrier lay away from the defect, the orbital nearest the gap wasn't the defect's, the changed state wasn't found on it, or a calculation failed. The mean leaves such sites out."]}, {"from_charge": "0", "to_charge": "+1", "above_valence_edge_in_hse06_ev": {"mean": 0.51, "standard_deviation": 0.43, "sites": 6}, "below_conduction_edge_in_hse06_ev": {"mean": 3.01, "standard_deviation": 0.45, "sites": 6}, "above_valence_edge_by_site_in_hse06_ev": [0.7, 0.2, 1.29, 0.17, 0.32, 0.36]}, {"from_charge": "0", "to_charge": "−1", "above_valence_edge_in_hse06_ev": {"mean": 3.76, "standard_deviation": 0.29, "sites": 2}, "below_conduction_edge_in_hse06_ev": {"mean": -0.22, "standard_deviation": 0.37, "sites": 2}, "above_valence_edge_by_site_in_hse06_ev": [null, 3.96, null, 3.56, null, null], "notes_on_hse06": ["At 4 of the 6 sites there is no value, as a carrier lay away from the defect, the orbital nearest the gap wasn't the defect's, the changed state wasn't found on it, or a calculation failed. The mean leaves such sites out.", "At 1 of the 6 sites it lies within the conduction band."]}, {"from_charge": "−1", "to_charge": "0", "above_valence_edge_in_hse06_ev": {"mean": 1.02, "standard_deviation": 0.23, "sites": 5}, "below_conduction_edge_in_hse06_ev": {"mean": 2.53, "standard_deviation": 0.32, "sites": 5}, "above_valence_edge_by_site_in_hse06_ev": [0.89, 1.3, 1.12, 0.7, null, 1.08], "notes_on_hse06": ["At 1 of the 6 sites there is no value, as a carrier lay away from the defect, the orbital nearest the gap wasn't the defect's, the changed state wasn't found on it, or a calculation failed. The mean leaves such sites out."]}, {"from_charge": "−1", "to_charge": "−2", "above_valence_edge_in_hse06_ev": {"mean": 3.84, "standard_deviation": 0.36, "sites": 6}, "below_conduction_edge_in_hse06_ev": {"mean": -0.33, "standard_deviation": 0.38, "sites": 6}, "above_valence_edge_by_site_in_hse06_ev": [3.95, 4.27, 3.92, 3.39, 3.42, 4.12], "notes_on_hse06": ["At 5 of the 6 sites it lies within the conduction band."]}, {"from_charge": "−2", "to_charge": "−1", "above_valence_edge_in_hse06_ev": {"mean": 1.36, "standard_deviation": 0.43, "sites": 5}, "below_conduction_edge_in_hse06_ev": {"mean": 2.16, "standard_deviation": 0.51, "sites": 5}, "above_valence_edge_by_site_in_hse06_ev": [1.08, null, 1.95, 1.35, 1.57, 0.85], "notes_on_hse06": ["At 1 of the 6 sites there is no value, as a carrier lay away from the defect, the orbital nearest the gap wasn't the defect's, the changed state wasn't found on it, or a calculation failed. The mean leaves such sites out."]}, {"from_charge": "−3", "to_charge": "−2", "above_valence_edge_in_hse06_ev": {"mean": 1.5, "standard_deviation": 0.5, "sites": 4}, "below_conduction_edge_in_hse06_ev": {"mean": 2.02, "standard_deviation": 0.41, "sites": 4}, "above_valence_edge_by_site_in_hse06_ev": [2.12, 0.91, 1.38, null, null, 1.61], "notes_on_hse06": ["At 2 of the 6 sites there is no value, as a carrier lay away from the defect, the orbital nearest the gap wasn't the defect's, the changed state wasn't found on it, or a calculation failed. The mean leaves such sites out."]}], "u_by_charge_in_hse06_ev": {"+2": {"mean": 2.01, "standard_deviation": 0.37, "sites": 4}, "+1": {"mean": -0.09, "standard_deviation": 0.68, "sites": 6}, "0": {"mean": 0.57, "standard_deviation": 0.26, "sites": 6}, "−1": {"mean": 0.17, "standard_deviation": 0.31, "sites": 6}, "−2": {"mean": 0.8, "standard_deviation": 0.59, "sites": 4}}, "states_in_hse06": [{"charge": "+3", "sites_by_where_its_carriers_lie": {"on or beside the defect": 4, "some trapped elsewhere in the film": 2}, "sites_where_it_is_the_lowest_of_the_charges_tried_somewhere_in_the_gap": 2, "sites_by_unpaired_electrons": {"1": 6}, "sites_by_element_with_most_spin": {"C": 3, "N": 3}, "the_guests_spin_and_bonds_are_of": "the 4 of these sites with no carrier elsewhere", "spin_on_the_added_C_where_the_state_has_unpaired_electrons": {"mean": 0.38, "standard_deviation": 0.13, "sites": 4}, "bonds_of_the_added_C": {"N": {"mean_number": 2.2, "mean_length_angstrom": 1.35}, "Al": {"mean_number": 1.0, "mean_length_angstrom": 2.3}}, "formation_energy_in_r2scan_ev": {"mean": 1.3, "standard_deviation": 0.7, "sites": 6}}, {"charge": "+2", "sites_by_where_its_carriers_lie": {"on or beside the defect": 6}, "sites_where_it_is_the_lowest_of_the_charges_tried_somewhere_in_the_gap": 6, "sites_by_unpaired_electrons": {"0": 6}, "bonds_of_the_added_C": {"N": {"mean_number": 2.0, "mean_length_angstrom": 1.37}, "Al": {"mean_number": 1.0, "mean_length_angstrom": 2.03}}, "formation_energy_in_r2scan_ev": {"mean": 0.8, "standard_deviation": 0.69, "sites": 6}}, {"charge": "+1", "sites_by_where_its_carriers_lie": {"on or beside the defect": 6}, "sites_where_it_is_the_lowest_of_the_charges_tried_somewhere_in_the_gap": 2, "sites_by_unpaired_electrons": {"1": 6}, "sites_by_element_with_most_spin": {"C": 6}, "spin_on_the_added_C_where_the_state_has_unpaired_electrons": {"mean": 0.56, "standard_deviation": 0.06, "sites": 6}, "bonds_of_the_added_C": {"N": {"mean_number": 1.8, "mean_length_angstrom": 1.44}, "Al": {"mean_number": 1.2, "mean_length_angstrom": 2.01}}, "formation_energy_in_r2scan_ev": {"mean": 2.05, "standard_deviation": 0.9, "sites": 6}}, {"charge": "0", "sites_by_where_its_carriers_lie": {"on or beside the defect": 6}, "sites_where_it_is_the_lowest_of_the_charges_tried_somewhere_in_the_gap": 6, "sites_by_unpaired_electrons": {"0": 6}, "bonds_of_the_added_C": {"Al": {"mean_number": 2.2, "mean_length_angstrom": 2.03}, "N": {"mean_number": 1.7, "mean_length_angstrom": 1.52}}, "formation_energy_in_r2scan_ev": {"mean": 3.28, "standard_deviation": 0.84, "sites": 6}}, {"charge": "−1", "sites_by_where_its_carriers_lie": {"on or beside the defect": 6}, "sites_where_it_is_the_lowest_of_the_charges_tried_somewhere_in_the_gap": 5, "sites_by_unpaired_electrons": {"1": 6}, "sites_by_element_with_most_spin": {"C": 5, "N": 1}, "spin_on_the_added_C_where_the_state_has_unpaired_electrons": {"mean": 0.54, "standard_deviation": 0.11, "sites": 6}, "bonds_of_the_added_C": {"Al": {"mean_number": 2.8, "mean_length_angstrom": 1.99}, "N": {"mean_number": 1.0, "mean_length_angstrom": 1.45}}, "formation_energy_in_r2scan_ev": {"mean": 4.97, "standard_deviation": 0.8, "sites": 6}}, {"charge": "−2", "sites_by_where_its_carriers_lie": {"on or beside the defect": 6}, "sites_where_it_is_the_lowest_of_the_charges_tried_somewhere_in_the_gap": 5, "sites_by_unpaired_electrons": {"0": 6}, "bonds_of_the_added_C": {"Al": {"mean_number": 3.5, "mean_length_angstrom": 2.0}, "N": {"mean_number": 1.0, "mean_length_angstrom": 1.6}}, "formation_energy_in_r2scan_ev": {"mean": 6.99, "standard_deviation": 0.98, "sites": 6}}, {"charge": "−3", "sites_by_where_its_carriers_lie": {"on or beside the defect": 4, "some trapped elsewhere in the film": 2}, "sites_where_it_is_the_lowest_of_the_charges_tried_somewhere_in_the_gap": 1, "sites_by_unpaired_electrons": {"1": 6}, "sites_by_element_with_most_spin": {"C": 4, "Al": 2}, "the_guests_spin_and_bonds_are_of": "the 4 of these sites with no carrier elsewhere", "spin_on_the_added_C_where_the_state_has_unpaired_electrons": {"mean": 0.66, "standard_deviation": 0.07, "sites": 4}, "bonds_of_the_added_C": {"Al": {"mean_number": 4.0, "mean_length_angstrom": 2.02}}, "formation_energy_in_r2scan_ev": {"mean": 9.86, "standard_deviation": 1.5, "sites": 6}}], "film": {"cells": 6, "atoms_in_a_cell": {"Al": 54, "N": 54}, "atoms_of_all_its_cells_by_number_of_bonds_in_r2scan": {"Al": {"3": 6, "4": 301, "5": 17}, "N": {"3": 14, "4": 291, "5": 19}}, "density_in_r2scan_rvv10_g_per_cm3": 3.12, "static_dielectric_constant_in_r2scan": 9.81, "electronic_dielectric_constant_in_r2scan": 4.37, "gap_in_hse06_ev": 3.52, "gap_in_r2scan_ev": 2.77, "cells_found_to_trap_one_hole_stably_with_nothing_added_in_hse06": "6 of 6", "level_of_that_hole_above_valence_edge_in_hse06_ev": {"mean": 0.6, "standard_deviation": 0.09, "sites": 6}, "cells_found_to_trap_one_electron_stably_with_nothing_added_in_hse06": "5 of 6", "level_of_that_electron_above_valence_edge_in_hse06_ev": {"mean": 3.32, "standard_deviation": 0.23, "sites": 6}}, "run_times": ["a batch of r²SCAN relaxations in our DFT code, 309 runs (108 to 109 atoms): 9 to 1,011 s each on 16 vCPUs (AMD EPYC, Intel Xeon).", "a batch of r²SCAN single points in our DFT code, 6 runs (108 atoms): 7 to 10 s each on 16 vCPUs (AMD EPYC).", "a batch of HSE06 relaxations in our DFT code, 59 runs (108 to 109 atoms): 36 to 521 s each on 16 vCPUs (AMD EPYC).", "a batch of HSE06 single points in our DFT code, 12 runs (108 to 109 atoms): 16 to 858 s each on 16 vCPUs (AMD EPYC)."]}